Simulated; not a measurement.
{"formula": "Cs2RbCu2Br6", "space_group": "P-1", "property": "Bader charges", "method": {"name": "r²SCAN+U+rVV10 (U = 3 eV on Cu), with Bader's analysis of the density", "program": "our DFT code", "known_error": "In our tests on over 100 crystals, our DFT code's and VASP's mean charges of an element differed by 0.01 e in the median, and by about 0.3 e at most, in perchlorates, where our DFT code's match a calculation with all the electrons."}, "notes": ["Sites are numbered by element in the order of the structure's list, and are given only where an element's atoms differ by 0.05 e or more.", "A Bader charge is not an oxidation state: in a salt it's usually smaller, and in an alloy it also counts how the atoms share the space.", "Our own script averages the atoms' charges, and gives any maximum of the density on a bond between two like atoms of a non-metal or metalloid to those atoms.", "The remaining notes are on the crystal's structure and ground state.", "r²SCAN+U+rVV10 can choose the wrong magnetic order, or give one to a crystal that really has none."], "caution": "The crystal's structure or ground state is in some doubt; see the notes after the results.", "structure": {"cell": {"a": 7.094, "b": 7.269, "c": 8.854, "alpha": 104.26, "beta": 100.71, "gamma": 110.38}, "sites": [["Cs", "2i", 0.4345, 0.6825, 0.2963], ["Rb", "1a", 0, 0, 0], ["Cu", "2i", 0.1662, 0.5623, 0.663], ["Br", "2i", 0.0429, 0.2585, 0.4136], ["Br", "2i", 0.1499, 0.3997, 0.8664], ["Br", "2i", 0.4788, 0.1751, 0.2599]], "relaxed_in": "r²SCAN+U+rVV10 (U = 3 eV on Cu)", "starting_structure": "a calculated one from the Alexandria database"}, "values": {"mean_charges_e": {"Cs": 0.85, "Rb": 0.85, "Cu": 0.63, "Br": -0.64}, "charges_of_unlike_sites_e": {"Br1": -0.55, "Br2": -0.68, "Br3": -0.68}, "mean_basin_volumes_Å3": {"Cs": 39.8, "Rb": 29.5, "Cu": 14.6, "Br": 41.0}}, "ground_state": {"method": "r²SCAN+U+rVV10", "program": "our DFT code", "energy_above_hull_meV_per_atom": 48, "magnetic_order": "antiferromagnetic"}, "notes_on_the_results": {"notes": ["The basins leave out 3% of the cell, where the density is under 0.001 electrons per bohr³.", "The remaining notes are on the crystal's structure and ground state.", "The crystal's relaxation began in space group C2/m with 11 atoms in the primitive cell, and didn't keep that symmetry.", "Where a spin is spread over several atoms, as here, the gap in r²SCAN+U+rVV10 was mostly from a tenth to nearly all of HSE06's in our tests."]}, "run_times": {"this_property": ["Our DFT code, r²SCAN+U+rVV10 single point with Bader charges (44 atoms, 72 k-points, spin-polarised): 3.6 min on 32 vCPUs (AMD EPYC)."]}}